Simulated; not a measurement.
{"property": "capture of carriers at a defect's level", "host": "crystalline InGaZnO₄, with Ga and Zn ordered in rows", "formula": "InGaZnO4", "space_group": "P2/m", "defect": "Se on a site of O", "symbol": "Se_O", "level": "(+3/+2)", "lies_on": "site 2 of O's 4 kinds (1 Ga and 3 In at a mean 2.15 Å in the crystal)", "method": "Every value is calculated by DFT, and not measured, in our plane-wave PAW DFT code. Each is under its method's name: the screened hybrid HSE06; DD-r²SCAN, which is r²SCAN with a share of 1/ε∞ = 0.247 of unscreened exact exchange; the middle-range hybrid HISS; or plain r²SCAN, whose gap is too narrow. The cell has 168 sites, on r²SCAN's lattice, with one mean-value k-point and smooth cutoffs centred on 510 eV (HSE06 and HISS) and 540 eV (DD-r²SCAN and r²SCAN). Each charge's start came from a search of many sites, shapes and spins in r²SCAN and HSE06. HSE06 relaxed those starts. To find two states that a downhill path joins, one charge's structure is then given the other charge and relaxed. Each method relaxed both states at those spins, and followed each along the line through the minima, with closed shells kept unpolarised. Lower electronic states were searched for at both minima's structures, and not at the other points. The points take a looser SCF tolerance than the default, which moved a test's energy by under 0.2 meV. Where the carrier leaves its orbital on the defect, the difference of the two curves is extended as a straight line. Levels have Kumagai and Oba's correction (Phys. Rev. B 89, 195205), and count from that method's own band edges. The ions beyond the cell are added, as a second vibration that a point charge displaces, to the relaxation energies, Huang–Rhys factors, light, barriers and cross-sections. Cross-sections follow Alkauskas, Yan and Van de Walle (Phys. Rev. B 90, 075202), on each method's anharmonic curves. All take HSE06's electron–phonon coupling with the bands within 26 meV of the edge, uncorrected for the cell's charge, and a point charge's Sommerfeld factor at HSE06's harmonic mean mass. That analysis is by our own code. There is no spin–orbit coupling, dispersion term, vibrational entropy or narrowing of the gap by vibrations.", "lab_check": {"result": "This kind missed most of the marks that were set before it was compared with measurements. Only its levels passed. The figures are HSE06's, mostly for Si, Ge and GaN, and no gate oxide or silicon nitride was checked.", "levels": "Passed in HSE06 and DD-r²SCAN, and missed in the other two. 55 of 57 were found, and missed by 0.13 eV on average (10% of the gap), and by up to 0.67. DD-r²SCAN's missed by 0.13, HISS's by 0.18 and r²SCAN's by 0.28. Differences within a host missed by 0.14 eV, which is 90% of their mean size, though those over 0.2 eV had the right sign in 93% of pairs. The only three in oxides (Ga₂O₃ and ZnO) were all about 0.4 eV too shallow (34 to 71% of their depth). HSE06's gaps of GaN and AlN are 8% too narrow, and the other hybrids' 5 to 16% too wide. Oxides' gaps may be further off.", "relaxation_energies": "Missed. 20 were too large by 0.17 eV on average (53% of the measured mean), as an offset and not a factor, and the other hybrids' were larger still. In GaN about 0.07 eV of that comes from how the measured ones are defined. Changes within a host were good to 28%, and those over 0.1 eV had the right sign in 96% of pairs. Ten phonon energies were 37% too low, largely as they leave out the ions beyond the cell.", "light": "Missed. All 16 energies were too low, by 0.45 eV on average (17%; DD-r²SCAN's missed by 12% and HISS's by 11%) and by up to 1.3 in ZnO, though changes over 0.2 eV within a host all had the right sign. Ten widths in GaN were within 11% on average, but their order was unreliable.", "cross_sections": "Missed badly. 30 of 44 got a value. The 16 that release under three times their relaxation energy were off by a median factor of 10, and by up to 10⁵. The other 14 were off by a median factor of about 6,000, and by up to 10¹⁰ or more, nearly all too low, as were all 7 at attractive centres.", "barriers": "Missed. The cross-sections' own had a value for only 11, which missed by 0.02 eV on average, or as much as their size. Of the 16 classical barriers on the curves, 8 were under 0.1 eV, and the rest were 0.12 to 2.3 eV. So a high barrier or a small cross-section here doesn't show that the real capture is slow."}, "known_error": "A random sample, of 69 levels of 25 defects, was repeated in HSE06 in a cell about twice as large, at one k-point. In gaps over 2 eV the levels moved by 0.3% of the gap on average, the relaxation energies by 1.5% of their mean and the barriers by 5% of theirs. In narrower gaps those were 1.3%, 7% and 27%, the last mostly in a few cases. Cross-sections typically moved under twofold, but at worst by over 10⁵ (in Ge). By the later, fuller set of those repeats, about one in nine distances between the minima, and one in seven Huang–Rhys factors, moved by 10% or more. Searching 26 crossings in all coordinates changed their barriers by about 20% of their mean, and lowered 5 by over 0.1 eV. In a small cell, VASP's HSE06 repeated 172 sums of the two relaxation energies to 0.3% of their mean in the wider gaps, and to 0.5% in the narrower. In one more it ended in another electronic state, and was 55% higher. A barrier that rests on an extended curve is rough. Searching 47 defects again, with three times the random moves, found a state that was over 0.1 eV lower at 5 of their 154 stable charges (3%), all in oxides.", "definitions": "Q is the mass-weighted distance along the straight line from the higher charge's minimum (x = 0) to the lower's (x = 1). A charge's relaxation energy is its energy at the other's structure above its own minimum. Its phonon energy is from the cell's curvature along Q about that minimum, and its Huang–Rhys factor counts the phonons in its relaxation. A barrier on the curves is the least classical energy at which the two states meet, with the carrier at its band's edge. Tunnelling or a crossing off the line can make a real activation energy far lower, and a repulsive centre's field adds to it. Marcus's is (released − λ)²/4λ, for the mean relaxation energy λ, where the two are within twofold. A capture is inverted if it releases more than the final charge's relaxation energy. Light's energies are vertical ones, between the level and that band's edge. They're given where they lie in the gap and both charges keep the carrier on the defect, and don't show that it glows. A width is at half height, for a Gaussian. It takes one vibration along the line for all those in the cell, and so is narrower than they would give wherever soft and stiff ones both take part. A cross-section is for direct capture by many phonons alone, into one final structure, and is the coefficient over √(3kT/m), with the density-of-states mass. It leaves out capture through excited or hydrogen-like states, other vibrations, Auger capture and light, so a real one can be far larger. The carrier is taken to be in its band, though many oxides trap holes by themselves. A host's atom between the sites, with an empty site beside it, has sometimes just swung aside by about 1 Å, with its bonds whole. A small v is a vacancy.", "notes_with_values_in_HSE06_unless_they_name_another_method": ["Some of these results are doubtful; see the notes after them."], "band_gap_eV": {"HSE06": 3.02, "DD-r²SCAN": 4.08, "HISS": 4.04, "r²SCAN": 1.79}, "level_above_valence_band_eV": {"HSE06": 0.59, "DD-r²SCAN": 1.09, "HISS": 1.07, "r²SCAN": -0.36}, "distance_between_the_minima_u½Å": {"HSE06": 8.81, "DD-r²SCAN": 8.71, "HISS": 8.82, "r²SCAN": 7.79}, "longest_move_of_an_atom_Å": {"HSE06": 0.79, "DD-r²SCAN": 0.78, "HISS": 0.79, "r²SCAN": 0.68}, "part_of_each_relaxation_energy_from_ions_beyond_the_cell_eV": 0.26, "states": [{"charge": 3, "net_spin_μB": 1, "structure_in_HSE06": "One Se lies between the sites, with 2 O at 1.83 to 2.28 Å, 2 In at 2.50 to 2.90 Å and 1 Ga at 2.63 Å. A 4-fold site of O is empty, 1.17 Å from the Se. Of the host's other atoms, these have drawn together: In–Ga from 3.63 to 3.01 Å and In–O from 3.38 to 2.18 Å. Of the host's other atoms, these have drawn apart: In–O from 2.17 to 2.86 Å.", "relaxation_is_a_rough_one_from_an_extended_curve_in": "r²SCAN", "relaxation_energy_eV": {"HSE06": 0.95, "DD-r²SCAN": 1.01, "HISS": 1.08, "r²SCAN": 0.83}, "phonon_energy_meV": {"HSE06": 15, "DD-r²SCAN": 15, "HISS": 16, "r²SCAN": 13}, "Huang_Rhys_factor": {"HSE06": 50.0, "DD-r²SCAN": 52.0, "HISS": 55.0, "r²SCAN": 49.0}}, {"charge": 2, "net_spin_μB": 0, "structure_in_HSE06": "One Se lies 0.48 Å from a 4-fold site of O, with 1 O at 1.87 Å, 1 Ga at 2.45 Å and 3 In at 2.56 to 2.75 Å. Of the host's other atoms, these have drawn together: In–O from 3.38 to 2.31 Å.", "relaxation_energy_eV": {"HSE06": 1.76, "DD-r²SCAN": 1.88, "HISS": 1.94, "r²SCAN": 1.52}, "phonon_energy_meV": {"HSE06": 17, "DD-r²SCAN": 18, "HISS": 18, "r²SCAN": 17}, "Huang_Rhys_factor": {"HSE06": 91.0, "DD-r²SCAN": 96.0, "HISS": 97.0, "r²SCAN": 80.0}}], "electron_capture": {"reaction": "Se_O(+3) + e⁻ → Se_O(+2)", "centre": "attractive", "energy_released_eV": {"HSE06": 2.43, "DD-r²SCAN": 2.99, "HISS": 2.98, "r²SCAN": 2.16}, "barrier_rests_on_an_extended_curve_in": "HSE06 and r²SCAN", "barrier_on_the_curves_eV": {"r²SCAN": 0.09}, "Marcus's_barrier_eV": {"HSE06": 0.21, "DD-r²SCAN": 0.41, "HISS": 0.36, "r²SCAN": 0.2}, "emitted_light_eV": {"HSE06": 0.67, "DD-r²SCAN": 1.11, "HISS": 1.04, "r²SCAN": 0.64}, "its_width_at_0_K_eV": {"HSE06": 0.42, "DD-r²SCAN": 0.44, "HISS": 0.44, "r²SCAN": 0.42}, "absorbed_light_that_frees_the_carrier_eV": {"DD-r²SCAN": 4.0}, "doubts_on_the_cross_section": "An attractive centre often captures much faster through its hydrogen-like states.", "direct_multiphonon_cross_section_at_300_K_cm²": {"HSE06": 3.5e-15, "DD-r²SCAN": 2.5e-17, "HISS": 9.4e-17, "r²SCAN": 4.3e-15}, "its_range_among_the_hybrids_in_decades": 2.1, "in_HSE06": {"coupling_eV_per_u½Å": 0.0067, "coupling_taken_at": "Se_O(+2)", "Sommerfeld_factor_at_300_K": 21.0, "coefficient_at_300_K_cm³_per_s": 8.2e-08, "cross_section_cm²": {"150 K": 2.1e-15, "450 K": 4.8e-15}, "its_activation_energy_near_300_K_eV": 0.02}}, "hole_capture": {"reaction": "Se_O(+2) + h⁺ → Se_O(+3)", "centre": "repulsive", "energy_released_eV": {"HSE06": 0.59, "DD-r²SCAN": 1.09, "HISS": 1.07, "r²SCAN": -0.36}, "barrier_rests_on_an_extended_curve_in": "r²SCAN", "barrier_on_the_curves_eV": {"HSE06": 0.08, "DD-r²SCAN": 0.0, "HISS": 0.0}, "Marcus's_barrier_eV": {"HSE06": 0.11, "DD-r²SCAN": 0.02, "HISS": 0.03, "r²SCAN": 0.5}, "emitted_light_eV": {"DD-r²SCAN": 0.08}, "absorbed_light_that_frees_the_carrier_eV": {"HSE06": 2.35, "DD-r²SCAN": 2.97, "HISS": 3.01, "r²SCAN": 1.16}, "doubts_on_the_cross_section": "With the coupling at Se_O(+2) instead, HSE06 gives 6.4e-23 cm². A point charge overstates the repulsion of so heavy or weakly screened a carrier.", "direct_multiphonon_cross_section_at_300_K_cm²": {"HSE06": 5.3e-24, "DD-r²SCAN": 6.8e-23, "HISS": 8e-23, "r²SCAN": "under 1e-24"}, "its_range_among_the_hybrids_in_decades": 1.2, "in_HSE06": {"coupling_eV_per_u½Å": 0.0004, "coupling_taken_at": "Se_O(+3)", "Sommerfeld_factor_at_300_K": 1.3e-06, "coefficient_at_300_K_cm³_per_s": 4.3e-17, "cross_section_cm²": {"150 K": "under 1e-24", "450 K": 6.4e-23}, "its_activation_energy_near_300_K_eV": 0.17}}, "agreement_between_methods": {"the_level_lies": {"in the gap's lower half": "HSE06, DD-r²SCAN and HISS", "outside the gap": "r²SCAN"}, "the_lower_barrier_on_the_curves_is": {"neither, within 0.05 eV or both too high": "HSE06", "the hole's": "DD-r²SCAN and HISS", "the electron's": "r²SCAN"}, "the_electron's_capture_is": {"inverted": "HSE06, DD-r²SCAN, HISS and r²SCAN"}, "the_hole's_capture_is": {"not inverted": "HSE06, HISS and r²SCAN", "inverted": "DD-r²SCAN"}, "range_of_λ_among_the_hybrids_as_percent_of_its_mean": 11}, "atoms_in_HSE06": {"orbital_that_takes_the_carrier": "By Löwdin's projections at x = 0.43 and one k-point, which can make like atoms differ, it has 48% on Se1 (mostly p) and 20% on O2 (mostly p), and 1% on the half of the atoms that is furthest from the defect.", "bonds_and_near_distances_that_change_most_Å_from_+3_to_+2": ["Se1–O2 2.28 → 3.01", "In1–Se1 3.409 → 2.732", "In4–Se1 3.200 → 3.848", "In2–O2 2.859 → 2.350", "Zn1–Se1 2.910 → 3.307", "Zn2–O4 2.627 → 2.348", "Zn1–O6 2.154 → 2.412"], "columns": "atom | place at x = 0, in Å from the defect's middle | move to x = 1, in Å | moments at x = 0 and 1, in μB | Bader charges likewise", "nearest_atoms": ["Se1 | -0.58 -0.01 0.08 | 0.76 -0.20 -0.01 | 0.42 0.00 | 0.37 -0.07", "O1 | -0.81 -0.84 1.70 | 0.10 0.10 -0.07 | 0.04 0.00 | -1.19 -1.15", "O2 | -2.85 0.06 -0.13 | 0.06 -0.12 -0.23 | 0.31 0.00 | -1.15 -1.30", "In1 | 2.34 -1.03 -1.35 | -0.01 -0.04 -0.03 | 0.03 0.00 | 1.93 1.91", "Ga1 | 0.75 0.09 2.36 | 0.08 0.05 0.06 | 0.02 0.00 | 1.94 1.93", "In2 | -1.14 -1.28 -1.99 | -0.13 0.22 0.15 | 0.01 0.00 | 1.88 1.91", "O3 | -1.03 0.96 -2.18 | -0.06 0.11 -0.14 | 0.02 0.00 | -1.27 -1.29", "In3 | 0.60 2.12 -1.49 | -0.07 -0.04 0.09 | 0.02 0.00 | 1.93 1.91", "O4 | 2.19 -0.93 1.96 | 0.10 -0.02 0.24 | 0.01 0.00 | -1.33 -1.32", "Zn1 | -2.88 0.06 1.87 | 0.13 -0.03 -0.27 | 0.01 0.00 | 1.36 1.36", "O5 | 0.77 -2.02 -2.33 | -0.11 0.04 0.01 | 0.01 0.00 | -1.29 -1.29", "In4 | -2.75 1.94 -1.24 | -0.01 -0.04 -0.01 | 0.00 0.00 | 1.98 1.98", "O6 | -2.57 0.00 4.00 | 0.03 -0.01 0.00 | 0.00 0.00 | -1.33 -1.33", "Zn2 | 2.34 -0.97 4.58 | 0.04 -0.02 -0.04 | 0.00 0.00 | 1.34 1.35"]}, "curves_in_HSE06": {"columns": "x | Q in u½Å | the cell's energy in eV above its own minimum, of Se_O(+3) | of Se_O(+2). Brackets mark a point that the curve leaves out, as one charge's electrons are changing their state there or before it, and a dash one that wasn't obtained.", "points": ["-0.89 | -7.83 | 2.546 | –", "-0.66 | -5.83 | 1.396 | (3.952)", "-0.46 | -4.05 | 0.626 | (3.160)", "-0.29 | -2.55 | 0.224 | (2.475)", "0.00 | 0.00 | 0.000 | 1.498", "0.14 | 1.26 | 0.037 | 1.139", "0.29 | 2.52 | 0.125 | 0.841", "0.43 | 3.78 | 0.236 | 0.585", "0.57 | 5.03 | 0.350 | 0.363", "0.71 | 6.29 | 0.457 | 0.179", "0.86 | 7.55 | 0.564 | 0.050", "1.00 | 8.81 | 0.692 | 0.000", "1.25 | 10.97 | 1.072 | 0.190", "1.43 | 12.56 | (1.585) | 0.634", "1.61 | 14.18 | – | 1.433", "1.79 | 15.76 | – | 2.637"]}, "host_crystal": {"primitive_cell_Å": ["6.6346 0.0248 0.0275", "-1.6479 2.8543 0.0000", "1.6985 0.9806 8.6074"], "supercell_matrix": [[-2, -3, 1], [0, 3, -1], [-1, -3, -1]], "nearest_image_Å": 13.2, "means_over_directions_in_r²SCAN": {"optical_permittivity": 4.05, "static_permittivity": 11.9, "mean_longitudinal_optical_phonon_meV": 70}, "masses_of_one_band_and_valley_in_HSE06": {"electron": {"density_of_states": 0.25, "harmonic_mean": 0.25}, "hole": {"density_of_states": 2.1, "harmonic_mean": 1.7}}}, "notes_on_the_results": {"notes_with_values_in_HSE06_unless_they_name_another_method": ["In Se_O(+3), Se has left its site.", "Se_O(+3) is never the lowest charge (a negative U), by at least 0.67 eV: +4 and +2 are equal at 1.04 eV from the valence band's edge, though their lowest states and its own aren't all on one kind of site.", "This Se_O(+2) lies 0.23 eV above the lowest that was found at that charge, which lies on site 3 of O's 4 kinds (2 Ga and 2 Zn at a mean 2.03 Å in the crystal). The level between the two charges' lowest states, which needs a change of site, is at 0.36 eV from the valence band's edge.", "In HSE06, DD-r²SCAN, HISS and r²SCAN the charge correction of Se_O(+3) is large or fits poorly, so the level is less sure.", "In HSE06, DD-r²SCAN, HISS and r²SCAN an atom moves by over 0.6 Å, so one straight vibration describes the change only roughly.", "In r²SCAN the level lies outside the gap, so one of the two charges would give up its carrier to a band."]}, "run_times": ["HSE06 relaxation and search for lower electronic states in our DFT code, 4 runs (168 atoms): 24 to 43 s each on one H200.", "HSE06 in our DFT code: both charges' relaxations, the points of both curves, and the searches for lower electronic states (168 atoms): 283 s on one H200.", "HSE06 relaxation of the perfect supercell, and band edges in the primitive cell, in our DFT code (168 atoms): 20 s on one H200.", "HSE06 electron–phonon couplings with the band edges in our DFT code (168 atoms): 141 s on one H200.", "DD-r²SCAN in our DFT code: both charges' relaxations, the points of both curves, and the searches for lower electronic states (168 atoms): 316 s on one H200.", "DD-r²SCAN relaxation of the perfect supercell, and band edges in the primitive cell, in our DFT code (168 atoms): 27 s on one H200.", "HISS in our DFT code: both charges' relaxations, the points of both curves, and the searches for lower electronic states (168 atoms): 342 s on one H200.", "HISS relaxation of the perfect supercell, and band edges in the primitive cell, in our DFT code (168 atoms): 41 s on one H200.", "r²SCAN in our DFT code: both charges' relaxations, the points of both curves, and the searches for lower electronic states (168 atoms): 832 s on 32 vCPUs (AMD EPYC).", "r²SCAN relaxation of the perfect supercell, and band edges in the primitive cell, in our DFT code (168 atoms): 18 s on 32 vCPUs (AMD EPYC)."]}